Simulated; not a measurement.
{"formula": "TiRhSb", "space_group": "F-43m", "property": "shifts of the vibrations at Γ with pressure", "method": {"name": "harmonic modes at Γ, from force constants by perturbation theory in r²SCAN, in cells with 2% less and more volume, with the shape and atoms relaxed", "program": "The DFT code, with our own scripts for the modes and their slopes", "known_error": "In our tests on 14 insulators without moments, half of 62 measured slopes, all under 10 cm⁻¹ per GPa, were met within 0.4, and nine in ten within 1.1."}, "notes": ["A Grüneisen parameter is −d ln ν/d ln V, and a slope is that times the frequency over the bulk modulus, both at zero pressure and 0 K.", "Polar modes are taken at their transverse frequencies.", "In our tests, two codes' Grüneisen parameters differed by up to 0.15 for lines above 170 cm⁻¹, and mostly by up to 0.4 for those from 90 to 150, and none under 90 was compared.", "The values leave out spin–orbit coupling."], "caution": "The crystal's structure or ground state is in some doubt; see the notes after the results.", "structure": {"cell": {"a": 6.105}, "sites": [["Ti", "4a", 0, 0, 0], ["Rh", "4c", 0.25, 0.25, 0.25], ["Sb", "4b", 0.5, 0.5, 0.5]], "relaxed_in": "r²SCAN", "starting_structure": "a calculated one from the Materials Cloud three-dimensional crystals database, as copied in the data set Massive Atomic Diversity"}, "values": {"highest_mode_slope_cm-1_per_GPa": 3.2, "highest_mode_gruneisen_parameter": 2.18, "least_gruneisen_parameter_of_modes_from_50_cm-1": 1.82, "modes": [{"frequency_cm-1": 207, "symmetry": "T2", "allowed_in": "Raman and infrared", "gruneisen_parameter": 1.82, "slope_cm-1_per_GPa": 2.4, "kinetic_energy_and_motion": "Sb 55%, Rh 25%, Ti 21%; stretches Rh–Sb"}, {"frequency_cm-1": 230, "symmetry": "T2", "allowed_in": "Raman and infrared", "gruneisen_parameter": 2.18, "slope_cm-1_per_GPa": 3.2, "kinetic_energy_and_motion": "Ti 62%, Rh 38%"}], "bulk_modulus_GPa": 155}, "ground_state": {"method": "r²SCAN", "program": "dft", "energy_above_hull_meV_per_atom": 0, "magnetic_order": "none"}, "notes_on_the_results": {"notes": ["A separate calculation of its harmonic spectrum, by frozen waves, found no imaginary mode at its own wavevectors.", "The remaining notes are on the crystal's structure and ground state.", "Without spin–orbit coupling, a narrow gap in r²SCAN of a compound of Sb, Te, Hg or Tl can be too wide as well as too narrow."]}, "run_times": {"this_property": ["r²SCAN relaxation in a fixed cell, 3 runs (3 atoms, 9×9×9 k-mesh, 1 step): 6 to 9 s each on 4 vCPUs (AMD EPYC), summing to 22 s.", "r²SCAN DFPT Γ-point phonons with their ground state, 3 runs (3 atoms, 7×7×7 k-mesh): 14 to 15 s each on 4 vCPUs (AMD EPYC), summing to 43 s.", "Together these used 4.3 vCPU-minutes."]}}